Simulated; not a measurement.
{"formula": "Bi2MnPtO8", "space_group": "Cmmm", "property": "Bader charges", "method": {"name": "r²SCAN, with Bader's analysis of the density", "program": "our DFT code", "known_error": "In our tests on over 100 crystals, our DFT code's and VASP's mean charges of an element differed by 0.01 e in the median, and by about 0.3 e at most, in perchlorates, where our DFT code's match a calculation with all the electrons."}, "notes": ["Sites are numbered by element in the order of the structure's list, and are given only where an element's atoms differ by 0.05 e or more.", "A Bader charge is not an oxidation state: in a salt it's usually smaller, and in an alloy it also counts how the atoms share the space.", "Our own script averages the atoms' charges, and gives any maximum of the density on a bond between two like atoms of a non-metal or metalloid to those atoms.", "Electrons between the atoms, as in an electride, count as an atom's unless the density has a maximum there.", "The values leave out spin–orbit coupling.", "The remaining notes are on the crystal's structure and ground state.", "Without a U, r²SCAN can turn an insulating oxide or halide with moments into a metal.", "r²SCAN can give a metal moments that are too large, or that the real one lacks, and can choose the wrong order."], "structure": {"cell": {"a": 6.698, "b": 6.755, "c": 6.61}, "sites": [["Bi", "4k", 0, 0, 0.2471], ["Mn", "2b", 0.5, 0, 0], ["Pt", "2c", 0.5, 0, 0.5], ["O", "4g", 0.2157, 0, 0], ["O", "4h", 0.2053, 0, 0.5], ["O", "8n", 0, 0.3248, 0.2444]], "relaxed_in": "r²SCAN", "starting_structure": "a calculated one from the Alexandria database"}, "values": {"mean_charges_e": {"Bi": 2.37, "Mn": 1.93, "Pt": 1.65, "O": -1.04}, "charges_of_unlike_sites_e": {"O1": -1.1, "O2": -1.04, "O3": -1.01}, "mean_basin_volumes_Å3": {"Bi": 14.2, "Mn": 7.7, "Pt": 13.4, "O": 12.5}}, "ground_state": {"method": "r²SCAN", "program": "our DFT code", "energy_above_hull_meV_per_atom": 176, "magnetic_order": "antiferromagnetic"}, "run_times": {"this_property": ["Our DFT code, r²SCAN single point with Bader charges (24 atoms, 288 k-points, spin-polarised): 40 s on 16 vCPUs (AMD EPYC)."]}}